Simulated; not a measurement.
{"material": "amorphous SiO₂/largely crystalline HfO₂ with an oxide layer of 50% In and 50% Nd", "family": "dipole layers between amorphous silica and largely crystalline hafnia", "design": {"dopant": "Nd", "codopant": "In", "share": 50}, "added_cations_1e14_per_cm2": {"In": 3.63, "Nd": 3.63}, "method": "Learned potentials made this structure. NEP89 quenched the two films, and PET-MAD relaxed them, and then, with every mass set to 25 u, melted the middle of the stack at 5000 K, held it at 3200 K for 4.5 ps, cooled it to 1400 K in 9 ps and then to 100 K, and relaxed it. r²SCAN in our DFT code at 500 eV (PAW, Γ point, dipole correction) then relaxed it for up to 12 steps, towards 0.12 eV/Å. Atoms tagged 0 stayed where the potentials put them, and those tagged 2 moved as one body. The undoped stacks' and crystalline oxides' values were calculated beforehand in our DFT code, with the same PAW files. A threshold shift is the vacuum step of a blank, which is the same stack with a layer of HfO₂, less this stack's. The learned potential is poor for open 4f shells, so it melted La in place of Nd, and only the DFT relaxation tells the two apart. There Nd is trivalent, with its 4f electrons held in the core, so their levels are left out of the gap.", "check_against_measurements": {"summary": "This method missed its check against measured shifts twice. At first, against the stack with no layer, only three of La, Al, Y, Mg and Sc had the right sign, where four were asked. The blank was brought in after that, and Ti, Ta, Sr and three lanthanides were tried, the last with Y standing in for them in the melt. Differences between layers were then 0.32 V off (root mean square), where 0.25 was allowed and predicting no change gives 0.44. Against the blank, ten of the 11 shifts were too negative, and two of the three measured as positive weren't reproduced. The most negative shift was about twice the largest reported for it, and for the four new elements with negative measured shifts, differences were no better than predicting none. So the check supports a large change's direction, and not its size. Most measured doses are unknown, and two values are inferred from abstracts. The other elements, and the gap, thickness and energy, are unchecked.", "properties": {"threshold shift": {"bar": "missed, with differences between layers 0.32 V off, where 0.25 was allowed and predicting no change gives 0.44, and two of three measured positive shifts not reproduced", "least_change_taken_as_resolved": "0.75 V"}}}, "limits": "There is no silicon channel, gate metal or fixed charge, and the layer was put at the interface by hand. The potentials have no explicit long-range electrostatics. PET-MAD's energies favour large dipoles more than r²SCAN's do, so it probably exaggerates differences between layers. The slab's free faces can set its gap. The melt's height is fixed by an assumed volume for each oxide, which the added thickness mostly repeats.", "caution": "Some of these results are doubtful; see the notes after them.", "zero_of_the_shifts": "The blank only adds HfO₂ to HfO₂, which should shift nothing, yet its vacuum step lies 0.26 ± 0.05 V from that of the stack with no layer, for an unknown cause. So the zero of these shifts is unsure by about that much, and those from the blank were mostly more negative than the measured ones.", "cells": 127, "threshold_shift_V": {"mean": -0.443, "standard_error": 0.072}, "added_thickness_angstrom": {"mean": 2.541, "standard_error": 0.022}, "slab_gap_r2SCAN_plus_HSE06_opening_eV": {"mean": 4.361, "standard_error": 0.044}, "energy_per_cation_from_crystalline_oxide_eV": {"mean": -0.016, "standard_error": 0.03}, "single_cells_shifts_V": [-0.45, -0.46, 0.17, -0.91, -1.09, 0.15, -0.73, -1.44, -0.68, -0.57, -0.34, -0.13, 0.47, 0.17, 0.1, -0.44, -0.2, -1.22, -1.37, 0.77, -0.13, -1.24, 0.29, -0.36, 0.01, -0.68, -0.37, -1.24, -1.49, -0.56, -0.01, -1.36, -1.42, -1.77, 0.74, -0.96, -0.83, 0.55, -0.19, -0.31, -1.06, 0.91, -1.69, -1.69, -0.38, 1.24, 0.57, 0.87, 0.6, -0.33, -0.96, 0.05, -2.06, 0.86, -0.63, -0.12, -0.81, 0.32, 0.88, -0.9, -0.48, -0.21, 0.39, 0.27, -0.74, -0.99, 0.66, -0.92, -0.13, -0.9, 0.04, 0.59, 0.57, 0.07, -1.46, -0.87, -0.59, -2.17, -1.18, -1.6, -0.97, -1.5, -1.57, -1.04, -0.53, -1.31, -0.64, -0.57, -0.88, 1.02, 0.02, -0.23, -0.99, 0.81, -0.35, -0.9, -1.89, -0.86, 0.06, -1.73, 0.63, -1.19, 0.63, -0.7, 0.27, 0.68, 0.22, -0.41, -0.72, -0.66, -1.45, 0.37, -1.08, -0.5, -0.82, -0.88, 0.35, 0.26, -1.87, 0.14, 0.69, 1.59, -0.42, -2.4, -0.5, -0.37, -0.53], "report": "Means over 127 cells, each ± its standard error. Learned potentials melted, quenched and relaxed them, and r²SCAN relaxed their middles further.\nLeft out: 1 because an atom of the melt reached an outer face.\nThreshold shift from the blank: −0.44 ± 0.07 V. Single cells scatter by 0.81 V, with quartiles of −0.97, −0.48 and +0.16 V.\nThat is a dipole of −0.16 ± 0.03 D for each added cation, counted positive where the hafnia's side is positive.\nFrom the stack with no layer, the shift would be −0.18 ± 0.07 V. The check against measurements didn't settle which zero is better.\nFormal ionic charges on the same atoms, with no electronic screening, would give −0.99 ± 0.33 V from the blank.\nIn 4 of the cells, HSE06 at fixed atoms moves the shift by +0.01 ± 0.01 V. That isn't included.\nNo measured shift was compared for In.\nNo measured shift was compared for Nd.\nIn: effective coordination number 4.7, with In–O bonds of 2.12 Å. Of its oxygens, 42% also bind Si and 58% Hf. Its depths have a standard deviation of 2.2 Å.\nNd: effective coordination number 5.4, with Nd–O bonds of 2.39 Å. Of its oxygens, 48% also bind Si and 57% Hf. Its depths have a standard deviation of 2.0 Å.\nAgainst the stack with no layer, Si–O–Si bridges change by −2.9 ± 0.2 a cell, and oxygens on just one Si by +6.0 ± 0.4. Against the blank, whose HfO₂ itself opens about two bridges, they change by −0.9 ± 0.2 and +1.9 ± 0.4.\nThickness added to the stack with no layer: +2.54 ± 0.02 Å. The melt was held 2.70 Å taller, by an assumed 37.2 Å³ for each added cation with its oxygen, so this thickness mostly repeats an input.\nGap of the whole slab: 4.36 ± 0.04 eV, against 5.09 in the blank. It is r²SCAN's mean of 3.28 eV, plus the 1.09 eV that HSE06 adds in 4 of the cells.\nIn r²SCAN the highest filled state lies 95% on O, with 31% in the two unmelted outer layers. In r²SCAN the lowest empty state lies 55% on O, 30% on In, 8% on Hf, with 6% in the two unmelted outer layers. A state's shares are as our DFT code divides it among the atoms, and another division would give other shares.\nEnergy to take in a cation from In₂O₃ (space group 206, relaxed in r²SCAN in VASP) and Nd₂O₃ (space group 206, relaxed in r²SCAN in VASP): −0.02 ± 0.03 eV. It includes what the fast quench leaves in the glass.\nThe learned potential is poor for open 4f shells, so it melted La in place of Nd, and only the DFT relaxation tells the two apart. There Nd is trivalent, with its 4f electrons held in the core, so their levels are left out of the gap.\nr²SCAN's root mean square force on the melted atoms was 0.25 eV/Å before it relaxed them. The largest force left in a cell has a median of 0.10 eV/Å, and is at most 1.30.", "notes_on_the_results": {"known_limit": "Where our DFT code holds a lanthanide's 4f shell in the core, it uses pslibrary's PAW files with an added f projector. That projector was set by agreement with VASP, so a repeat in VASP isn't wholly independent. "}, "run_times": ["melt and quench of 2 cells with the learned potential PET-MAD, 64 runs (164 atoms): 2,757 to 4,960 s each on 4 vCPUs (AMD EPYC, Intel Xeon).", "r²SCAN relaxation in our DFT code, 127 runs (164 atoms): 118 to 1,465 s each on 16 vCPUs (AMD EPYC, Intel Xeon).", "HSE06 single point in our DFT code, 4 runs (164 atoms): 840 to 1,235 s each on 16 vCPUs (Intel Xeon)."]}